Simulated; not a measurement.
{"formula": "SrPaNbO6", "space_group": "P-31c", "property": "spin–orbit splittings at the band edges", "method": {"name": "r²SCAN with spin–orbit coupling", "program": "dft", "known_error": "In our tests on 11 semiconductors with no atom heavier than tellurium, r²SCAN's split-off energies were typically 5% under the measured ones (in Carrier and Wei, arXiv:cond-mat/0403409), while its gaps are usually too narrow, and its spin splittings have had only one test against measurement (Sakano et al., arXiv:1205.3005)."}, "notes": ["The bands, and so the gap, were made self-consistent with spin–orbit coupling, with no atom moved.", "The crystal has an inversion, which with time reversal keeps every level twofold, so no band's spins are split.", "Coordinates of k are in the reciprocal axes of the conventional cell.", "The remaining notes are on the crystal's structure and ground state.", "Few compounds of Pa have been made, so a missing competing phase is likelier than usual.", "Where empty 5f levels set the gap, that in r²SCAN can be far narrower than a hybrid functional's, and we haven't tested it against measurement.", "With spin–orbit coupling a gap in r²SCAN is usually too narrow, so it needn't be nearer the real one than the gap without."], "values": {"r²SCAN_gap_without_the_coupling_eV": 3.8, "r²SCAN_gap_with_the_coupling_eV": 3.5, "valence_top_at": "near k = (0.33, 0.33, 0.17)", "conduction_bottom_at": "near k = (0.37, 0, 0.5)", "valence_spin_splitting_meV": 0, "valence_spin_splitting_coefficient_α_eV_Å": 0, "conduction_spin_splitting_meV": 0, "conduction_spin_splitting_coefficient_α_eV_Å": 0}, "structure": {"cell": {"a": 5.652, "c": 10.201}, "sites": [["Sr", "2b", 0, 0, 0], ["Pa", "2c", "1/3", "2/3", 0.25], ["Nb", "2d", "2/3", "1/3", 0.25], ["O", "12i", 0.023, 0.3839, 0.6443]], "relaxed_in": "r²SCAN", "starting_structure": "a calculated one from the Alexandria database"}, "ground_state": {"method": "r²SCAN", "program": "dft", "energy_above_hull_meV_per_atom": 99, "magnetic_order": "none"}, "notes_on_the_results": {"notes": ["Without the coupling, the conduction edge at M has three levels within 56 meV. With it, the second pair of levels there lies 26 meV higher than the first, and the third 130 meV higher. The closest fit to one threefold level has a split-off energy of 111 meV, with the reverse of the coupling's sign in p orbitals. That doesn't count as a value, since they may be unrelated f levels of Pa.", "Without the coupling, the valence edge isn't a threefold level that lies clear of the other bands, so it gets no split-off energy."]}, "run_times": {"this_property": ["r²SCAN+SOC single point with band energies (18 atoms, 48 k-points, with a search for the band edges over many further k-points): 16 s on 16 vCPUs (Intel Xeon)."]}}